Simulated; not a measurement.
{"material": "amorphous Ti₀.₇Si₀.₃O₁.₂₂N₀.₅₂ on Ge", "family": "amorphous insulators on silicon, germanium and other cubic channels", "design": {"channel": "Ge", "host": "Ti", "guest": "Si", "share": 0.3, "nitrogen": 0.3}, "what": "one periodic stack of amorphous Ti₀.₇Si₀.₃O₁.₂₂N₀.₅₂ and Ge(001), with two interfaces", "formula": "Ti35Ge88N30O71Si15", "method": "A stack is periodic, with two abrupt interfaces on Ge(001), and has no native oxide, interlayer, hydrogen or fixed charge. The insulator has just enough extra anions to take the electrons of the faces' cut bonds. The insulator was melted and quenched between the faces by the learned potential PET-MAD, with every mass set to 25 u, under restraints that keep the channel whole, its back bonds free of anions, the anions apart and the film unpolarised. Then r²SCAN relaxed it for up to about eight steps at one k-point, with the channel's inner planes held, and lined up the two sides by the potentials at their atoms. The insulator's edges are medians over 6 cells of the glass alone, which PET-MAD quenched and r²SCAN relaxed. They are from PBE0 with 1/ε∞ of exact exchange, in one snapshot of PET-MAD's zero-point and 300 K vibrations. The channel's edges are HSE06's at r²SCAN's lattice, with the valence edge raised as spin–orbit coupling raises r²SCAN's. The code is our DFT code, but for the channel's lattice and spin–orbit shift and the glass's ε∞, which are VASP's.", "check_against_measurements": {"summary": "This method failed its check, against internal photoemission from one group on 12 channels and photoemission from seven groups on silicon. Between channels, a change in the insulator's conduction edge over the channel's valence edge was 0.68 eV off (root mean square), where 0.5 was allowed and predicting no change gives 0.70. A change of insulator was 0.69 eV off for electrons, against 0.64, and 0.87 for holes, against 0.92. Without silica, both were about twice as far off as predicting no change. Against internal photoemission, the conduction edges of insulators other than silica lay 0.5 eV too low on silicon, on average, and 0.5 eV too high on germanium. Barriers for holes were 0.7 eV too high on average, and Al₂O₃'s and HfO₂'s on silicon 0.9 to 2.3 eV too high. Nine of the alloy channels weren't compared, SiGe among them. The channel's gap, which the barrier for electrons subtracts, is unchecked, as are the density, the permittivity and the bonds.", "properties": {}}, "caveats": ["The potential feels no long-range field, and it sets where the ions near the interface end up, and so the interface's dipole. Melting eight pairs again in r²SCAN moved their mean barriers by up to 0.7 eV, and the standard errors leave that out.", "A stack has a gap if r²SCAN gives it over 0.3 eV at its one k-point. The others are averaged in, and the mean is unsound if they are the majority.", "By our own rule, a cell is partly crystallised if its cations' strongest Bragg peak is over half a perfect crystal's. Glassy ones have 0.15 to 0.4 of it, and some lie between.", "The hybrid's gaps of these glasses can miss those of real films by about 2 eV either way. Silica's is 9.9 eV against a measured 8.9 (Afanas'ev and Stesmans, 2000)."], "this_stack": {"electron_barrier_ev": 1.421, "hole_barrier_ev": 1.869, "r2scan_gap_at_one_k_point_ev": 0.383}, "mean_of_all_stacks": {"electron_barrier_ev": 1.209, "hole_barrier_ev": 2.083, "percent_with_a_gap": 90.0}, "partly_crystallised": false, "strongest_bragg_peak_of_the_cations": 0.203, "mean_atom_of_the_channel_faces": {"bonds_to_insulator_anions": 1.875, "bonds_to_insulator_cations": 0.25, "bonds_along_the_face": 0.125, "share_with_under_four_bonds": 0.0}, "largest_force_left_ev_angstrom": 0.069, "quench_ps": 13.8, "structure_from_learned_potential": {"lattice_angstrom": [[11.361, 0.0, 0.0], [0.0, 11.361, 0.0], [0.0, 0.0, 31.616]], "sites_fractional": [["Ge", 0.0316, 0.0061, 0.4488], ["Ge", 0.2279, 0.2245, 0.4435], ["Ge", 0.0156, 0.5287, 0.4389], ["Ge", 0.2474, 0.712, 0.4495], ["Ge", 0.5257, 0.0356, 0.4632], ["Ge", 0.7426, 0.2455, 0.4489], ["Ge", 0.5471, 0.5435, 0.4507], ["Ge", 0.7244, 0.7109, 0.4558], ["Ge", 0.1217, 0.3716, 0.4013], ["Ge", 0.3863, 0.1209, 0.4071], ["Ge", 0.1431, 0.8686, 0.4054], ["Ge", 0.3897, 0.6176, 0.4026], ["Ge", 0.6286, 0.3835, 0.4053], ["Ge", 0.8817, 0.1211, 0.4073], ["Ge", 0.6234, 0.8766, 0.415], ["Ge", 0.8681, 0.6404, 0.4004], ["Ge", 0.9955, 0.2472, 0.359], ["Ge", 0.2589, 0.0004, 0.3605], ["Ge", 0.0053, 0.7583, 0.3592], ["Ge", 0.2534, 0.4979, 0.3593], ["Ge", 0.5013, 0.254, 0.3613], ["Ge", 0.7492, 0.9961, 0.3638], ["Ge", 0.504, 0.7584, 0.3615], ["Ge", 0.7528, 0.5017, 0.3585], ["Ge", 0.125, 0.125, 0.3144], ["Ge", 0.375, 0.375, 0.3144], ["Ge", 0.125, 0.625, 0.3144], ["Ge", 0.375, 0.875, 0.3144], ["Ge", 0.625, 0.125, 0.3144], ["Ge", 0.875, 0.375, 0.3144], ["Ge", 0.625, 0.625, 0.3144], ["Ge", 0.875, 0.875, 0.3144], ["Ge", 0.0, 0.0, 0.2695], ["Ge", 0.25, 0.25, 0.2695], ["Ge", 0.0, 0.5, 0.2695], ["Ge", 0.25, 0.75, 0.2695], ["Ge", 0.5, 0.0, 0.2695], ["Ge", 0.75, 0.25, 0.2695], ["Ge", 0.5, 0.5, 0.2695], ["Ge", 0.75, 0.75, 0.2695], ["Ge", 0.125, 0.375, 0.2246], ["Ge", 0.375, 0.125, 0.2246], ["Ge", 0.125, 0.875, 0.2246], ["Ge", 0.375, 0.625, 0.2246], ["Ge", 0.625, 0.375, 0.2246], ["Ge", 0.875, 0.125, 0.2246], ["Ge", 0.625, 0.875, 0.2246], ["Ge", 0.875, 0.625, 0.2246], ["Ge", 0.0, 0.25, 0.1797], ["Ge", 0.25, 0.0, 0.1797], ["Ge", 0.0, 0.75, 0.1797], ["Ge", 0.25, 0.5, 0.1797], ["Ge", 0.5, 0.25, 0.1797], ["Ge", 0.75, 0.0, 0.1797], ["Ge", 0.5, 0.75, 0.1797], ["Ge", 0.75, 0.5, 0.1797], ["Ge", 0.125, 0.125, 0.1348], ["Ge", 0.375, 0.375, 0.1348], ["Ge", 0.125, 0.625, 0.1348], ["Ge", 0.375, 0.875, 0.1348], ["Ge", 0.625, 0.125, 0.1348], ["Ge", 0.875, 0.375, 0.1348], ["Ge", 0.625, 0.625, 0.1348], ["Ge", 0.875, 0.875, 0.1348], ["Ge", 0.9957, 0.0036, 0.0908], ["Ge", 0.2438, 0.2547, 0.0893], ["Ge", 0.9981, 0.5038, 0.0881], ["Ge", 0.2497, 0.753, 0.0874], ["Ge", 0.4967, 0.0031, 0.0877], ["Ge", 0.7472, 0.2517, 0.0876], ["Ge", 0.5007, 0.5007, 0.0875], ["Ge", 0.7479, 0.7555, 0.0912], ["Ge", 0.1142, 0.373, 0.042], ["Ge", 0.3651, 0.1287, 0.0442], ["Ge", 0.1259, 0.89, 0.0459], ["Ge", 0.3759, 0.6271, 0.0415], ["Ge", 0.6259, 0.3764, 0.04], ["Ge", 0.8643, 0.1168, 0.0445], ["Ge", 0.6323, 0.8821, 0.0445], ["Ge", 0.8765, 0.6416, 0.0461], ["Ge", 0.9935, 0.2274, 0.9989], ["Ge", 0.2127, 0.0394, 0.9974], ["Ge", 0.9862, 0.7874, 0.002], ["Ge", 0.2684, 0.4762, 0.0001], ["Ge", 0.4725, 0.2653, 0.9986], ["Ge", 0.7643, 0.9811, 0.9924], ["Ge", 0.5304, 0.7391, 0.0008], ["Ge", 0.7407, 0.5319, 0.0008], ["N", 0.5331, 0.8404, 0.6123], ["O", 0.0816, 0.7229, 0.9642], ["O", 0.2593, 0.0009, 0.9461], ["O", 0.9758, 0.6548, 0.5561], ["O", 0.3959, 0.3784, 0.8243], ["Ti", 0.8992, 0.3923, 0.9261], ["Ti", 0.8, 0.5669, 0.7543], ["N", 0.1557, 0.3314, 0.7267], ["O", 0.1246, 0.0896, 0.6322], ["Si", 0.5049, 0.781, 0.74], ["O", 0.2966, 0.3097, 0.4833], ["O", 0.0431, 0.5777, 0.9005], ["N", 0.333, 0.4787, 0.6897], ["Ti", 0.1621, 0.1065, 0.9126], ["O", 0.5359, 0.2409, 0.8696], ["O", 0.7046, 0.5421, 0.5452], ["Ti", 0.7882, 0.8515, 0.7269], ["N", 0.103, 0.8679, 0.5655], ["Ti", 0.8037, 0.2794, 0.788], ["N", 0.0969, 0.2192, 0.8559], ["O", 0.9184, 0.2932, 0.7507], ["N", 0.3077, 0.1915, 0.892], ["O", 0.9605, 0.0679, 0.8966], ["O", 0.3064, 0.7141, 0.5938], ["N", 0.8872, 0.8854, 0.9726], ["O", 0.5041, 0.1935, 0.9499], ["O", 0.4337, 0.5979, 0.9092], ["Ti", 0.0525, 0.7263, 0.7512], ["Ti", 0.2823, 0.3847, 0.6097], ["Ti", 0.2426, 0.273, 0.8444], ["Ti", 0.7934, 0.0301, 0.8028], ["O", 0.7616, 0.4531, 0.7155], ["Si", 0.4442, 0.7182, 0.6091], ["O", 0.8867, 0.0804, 0.6247], ["O", 0.247, 0.8964, 0.6501], ["Ti", 0.6856, 0.7643, 0.833], ["Si", 0.0752, 0.7148, 0.9132], ["O", 0.0611, 0.7379, 0.8072], ["O", 0.6037, 0.843, 0.5325], ["O", 0.14, 0.471, 0.6344], ["N", 0.1756, 0.9947, 0.8675], ["O", 0.0621, 0.3702, 0.9255], ["O", 0.9825, 0.2327, 0.6762], ["O", 0.0181, 0.2592, 0.5954], ["O", 0.8966, 0.5379, 0.6472], ["Si", 0.0318, 0.2457, 0.7241], ["N", 0.4646, 0.5158, 0.4975], ["O", 0.3163, 0.72, 0.499], ["O", 0.88, 0.2704, 0.9609], ["Ti", 0.6897, 0.1959, 0.532], ["N", 0.5423, 0.7946, 0.8676], ["O", 0.5514, 0.4654, 0.6901], ["O", 0.981, 0.9112, 0.4879], ["Ti", 0.9659, 0.8296, 0.539], ["N", 0.2935, 0.0671, 0.7027], ["O", 0.4628, 0.0151, 0.5134], ["O", 0.4676, 0.0316, 0.8871], ["Ti", 0.5373, 0.964, 0.5653], ["O", 0.7066, 0.6321, 0.8762], ["Ti", 0.1748, 0.4733, 0.6969], ["O", 0.2337, 0.452, 0.8727], ["O", 0.6863, 0.0366, 0.8464], ["O", 0.7565, 0.8649, 0.7943], ["Ti", 0.3197, 0.0329, 0.8456], ["Si", 0.6885, 0.4956, 0.6733], ["N", 0.7148, 0.0112, 0.9381], ["O", 0.4799, 0.639, 0.7366], ["Si", 0.4531, 0.1687, 0.9033], ["N", 0.0315, 0.7098, 0.6336], ["Ti", 0.8618, 0.5658, 0.5273], ["Ti", 0.2574, 0.1863, 0.7452], ["N", 0.7962, 0.7185, 0.5073], ["O", 0.8372, 0.508, 0.9578], ["Ti", 0.5887, 0.4551, 0.5789], ["Ti", 0.0083, 0.5484, 0.6087], ["Si", 0.532, 0.3467, 0.8365], ["N", 0.102, 0.8829, 0.7388], ["O", 0.4127, 0.0688, 0.6013], ["O", 0.8437, 0.4662, 0.7977], ["O", 0.1891, 0.748, 0.8843], ["O", 0.3784, 0.8392, 0.7309], ["Ti", 0.3732, 0.5958, 0.5331], ["Ti", 0.2823, 0.0839, 0.6419], ["Ti", 0.4772, 0.2286, 0.6026], ["Ti", 0.8806, 0.7056, 0.6565], ["N", 0.4376, 0.4155, 0.6075], ["O", 0.2214, 0.5298, 0.9506], ["Si", 0.4358, 0.7819, 0.8295], ["Ti", 0.1641, 0.7992, 0.6098], ["N", 0.5111, 0.6289, 0.5724], ["Ti", 0.4354, 0.3231, 0.6829], ["Si", 0.002, 0.1621, 0.6325], ["O", 0.9181, 0.4475, 0.568], ["Si", 0.9924, 0.1162, 0.8481], ["N", 0.6416, 0.1408, 0.475], ["O", 0.3417, 0.8832, 0.8231], ["O", 0.8796, 0.9873, 0.7434], ["N", 0.9818, 0.8166, 0.8921], ["N", 0.291, 0.1516, 0.8047], ["Ti", 0.0947, 0.8498, 0.8498], ["Ti", 0.3845, 0.525, 0.8606], ["Ti", 0.8744, 0.9294, 0.9135], ["O", 0.8055, 0.4037, 0.878], ["Ti", 0.6644, 0.7141, 0.5582], ["O", 0.5552, 0.4749, 0.8599], ["Ti", 0.6268, 0.9602, 0.8929], ["O", 0.2743, 0.2683, 0.5662], ["O", 0.8569, 0.9163, 0.5667], ["N", 0.9828, 0.9954, 0.8146], ["O", 0.524, 0.803, 0.9489], ["Ti", 0.7255, 0.4968, 0.8421], ["N", 0.6216, 0.8352, 0.7142], ["O", 0.7545, 0.8494, 0.8802], ["N", 0.8875, 0.6989, 0.7313], ["O", 0.1356, 0.114, 0.4668], ["O", 0.4606, 0.6681, 0.6577], ["N", 0.3198, 0.2511, 0.6449], ["O", 0.2496, 0.4773, 0.5462], ["O", 0.0877, 0.3208, 0.5159], ["O", 0.6985, 0.6268, 0.7956], ["Ti", 0.6518, 0.7934, 0.6544], ["Si", 0.4482, 0.5683, 0.694], ["Ti", 0.2511, 0.9128, 0.7082], ["O", 0.5489, 0.2372, 0.6531], ["O", 0.7545, 0.7194, 0.6071], ["O", 0.631, 0.6266, 0.9745], ["O", 0.3766, 0.377, 0.9798], ["O", 0.1345, 0.6059, 0.7277], ["N", 0.0862, 0.1233, 0.7465], ["Si", 0.1431, 0.48, 0.9123], ["N", 0.5824, 0.2977, 0.5598], ["O", 0.6988, 0.6374, 0.6779], ["Si", 0.0196, 0.9975, 0.7598], ["O", 0.7836, 0.3138, 0.4976], ["N", 0.106, 0.1422, 0.9729], ["Si", 0.2258, 0.3443, 0.5263], ["O", 0.5331, 0.794, 0.7912], ["O", 0.3768, 0.6504, 0.8274], ["Ti", 0.9493, 0.2962, 0.5457], ["O", 0.9214, 0.4937, 0.4809], ["N", 0.6657, 0.0611, 0.5752], ["O", 0.4029, 0.2646, 0.733], ["O", 0.6867, 0.4455, 0.6262], ["Si", 0.8188, 0.0485, 0.5804], ["O", 0.7295, 0.1487, 0.7701], ["N", 0.8555, 0.1581, 0.5459], ["O", 0.6497, 0.3535, 0.8075], ["N", 0.8053, 0.8536, 0.6692], ["O", 0.1253, 0.6191, 0.4621], ["Ti", 0.5677, 0.6804, 0.913], ["O", 0.8704, 0.1845, 0.8296]]}, "structure_after_r2scan": {"lattice_angstrom": [[11.361, 0.0, 0.0], [0.0, 11.361, 0.0], [0.0, 0.0, 31.616]], "sites_fractional": [["Ge", 0.0272, 0.996, 0.451], ["Ge", 0.2244, 0.2146, 0.4467], ["Ge", 0.0125, 0.5224, 0.4388], ["Ge", 0.2452, 0.7039, 0.4518], ["Ge", 0.5266, 0.0303, 0.4627], ["Ge", 0.7455, 0.2417, 0.4512], ["Ge", 0.5472, 0.5425, 0.4519], ["Ge", 0.7215, 0.7023, 0.4574], ["Ge", 0.1232, 0.3656, 0.4033], ["Ge", 0.3844, 0.1186, 0.4079], ["Ge", 0.142, 0.8641, 0.4057], ["Ge", 0.3891, 0.6159, 0.402], ["Ge", 0.6293, 0.3822, 0.406], ["Ge", 0.8826, 0.1177, 0.4074], ["Ge", 0.6256, 0.8707, 0.4153], ["Ge", 0.8667, 0.6371, 0.4009], ["Ge", 0.9958, 0.2457, 0.3593], ["Ge", 0.2572, 0.9985, 0.3609], ["Ge", 0.0034, 0.7554, 0.3598], ["Ge", 0.2516, 0.4956, 0.3605], ["Ge", 0.5018, 0.2521, 0.3622], ["Ge", 0.7475, 0.9948, 0.3642], ["Ge", 0.5037, 0.7572, 0.3614], ["Ge", 0.7519, 0.5002, 0.3585], ["Ge", 0.125, 0.125, 0.3144], ["Ge", 0.375, 0.375, 0.3144], ["Ge", 0.125, 0.625, 0.3144], ["Ge", 0.375, 0.875, 0.3144], ["Ge", 0.625, 0.125, 0.3144], ["Ge", 0.875, 0.375, 0.3144], ["Ge", 0.625, 0.625, 0.3144], ["Ge", 0.875, 0.875, 0.3144], ["Ge", 0.0, 0.0, 0.2695], ["Ge", 0.25, 0.25, 0.2695], ["Ge", 0.0, 0.5, 0.2695], ["Ge", 0.25, 0.75, 0.2695], ["Ge", 0.5, 0.0, 0.2695], ["Ge", 0.75, 0.25, 0.2695], ["Ge", 0.5, 0.5, 0.2695], ["Ge", 0.75, 0.75, 0.2695], ["Ge", 0.125, 0.375, 0.2246], ["Ge", 0.375, 0.125, 0.2246], ["Ge", 0.125, 0.875, 0.2246], ["Ge", 0.375, 0.625, 0.2246], ["Ge", 0.625, 0.375, 0.2246], ["Ge", 0.875, 0.125, 0.2246], ["Ge", 0.625, 0.875, 0.2246], ["Ge", 0.875, 0.625, 0.2246], ["Ge", 0.0, 0.25, 0.1797], ["Ge", 0.25, 0.0, 0.1797], ["Ge", 0.0, 0.75, 0.1797], ["Ge", 0.25, 0.5, 0.1797], ["Ge", 0.5, 0.25, 0.1797], ["Ge", 0.75, 0.0, 0.1797], ["Ge", 0.5, 0.75, 0.1797], ["Ge", 0.75, 0.5, 0.1797], ["Ge", 0.125, 0.125, 0.1348], ["Ge", 0.375, 0.375, 0.1348], ["Ge", 0.125, 0.625, 0.1348], ["Ge", 0.375, 0.875, 0.1348], ["Ge", 0.625, 0.125, 0.1348], ["Ge", 0.875, 0.375, 0.1348], ["Ge", 0.625, 0.625, 0.1348], ["Ge", 0.875, 0.875, 0.1348], ["Ge", 0.9955, 0.0025, 0.0906], ["Ge", 0.242, 0.2548, 0.0897], ["Ge", 0.9977, 0.5034, 0.0888], ["Ge", 0.2498, 0.7523, 0.0878], ["Ge", 0.4955, 0.0023, 0.0884], ["Ge", 0.7465, 0.2505, 0.0882], ["Ge", 0.5004, 0.4997, 0.0875], ["Ge", 0.7469, 0.756, 0.0917], ["Ge", 0.1099, 0.371, 0.0417], ["Ge", 0.3594, 0.1236, 0.0451], ["Ge", 0.1232, 0.8853, 0.0453], ["Ge", 0.3739, 0.6251, 0.0411], ["Ge", 0.6241, 0.372, 0.0397], ["Ge", 0.8615, 0.1153, 0.0443], ["Ge", 0.629, 0.8801, 0.0443], ["Ge", 0.8736, 0.6389, 0.047], ["Ge", 0.9909, 0.2249, 0.9988], ["Ge", 0.208, 0.0355, 0.9975], ["Ge", 0.979, 0.7834, 0.0028], ["Ge", 0.2654, 0.4736, 0.0011], ["Ge", 0.4663, 0.2607, 0.0007], ["Ge", 0.7604, 0.9785, 0.9921], ["Ge", 0.5302, 0.7329, 0.0014], ["Ge", 0.7395, 0.5281, 0.0024], ["N", 0.5296, 0.8195, 0.6136], ["O", 0.0684, 0.7105, 0.9652], ["O", 0.2546, 0.995, 0.9468], ["O", 0.9698, 0.637, 0.5563], ["O", 0.3921, 0.3671, 0.8269], ["Ti", 0.8974, 0.3916, 0.9267], ["Ti", 0.7856, 0.56, 0.7504], ["N", 0.159, 0.3131, 0.7253], ["O", 0.1206, 0.0822, 0.634], ["Si", 0.4979, 0.7608, 0.74], ["O", 0.2897, 0.2894, 0.4894], ["O", 0.036, 0.5653, 0.9016], ["N", 0.3335, 0.4602, 0.6865], ["Ti", 0.153, 0.0987, 0.9125], ["O", 0.5311, 0.2371, 0.8745], ["O", 0.6978, 0.5257, 0.5452], ["Ti", 0.7837, 0.8386, 0.7262], ["N", 0.1039, 0.8438, 0.5651], ["Ti", 0.8015, 0.2764, 0.7847], ["N", 0.0906, 0.2085, 0.858], ["O", 0.9312, 0.2873, 0.7545], ["N", 0.3003, 0.18, 0.8926], ["O", 0.9528, 0.0573, 0.896], ["O", 0.3032, 0.6911, 0.5995], ["N", 0.8809, 0.8805, 0.973], ["O", 0.4908, 0.1806, 0.9531], ["O", 0.4328, 0.5907, 0.91], ["Ti", 0.0517, 0.7097, 0.7526], ["Ti", 0.2837, 0.3652, 0.6129], ["Ti", 0.2369, 0.2631, 0.8455], ["Ti", 0.7884, 0.0254, 0.8014], ["O", 0.7609, 0.416, 0.7194], ["Si", 0.4432, 0.6955, 0.6096], ["O", 0.8838, 0.0587, 0.6269], ["O", 0.2346, 0.8818, 0.6503], ["Ti", 0.6765, 0.7568, 0.8313], ["Si", 0.0647, 0.7035, 0.9142], ["O", 0.0607, 0.7245, 0.8085], ["O", 0.5923, 0.8214, 0.5333], ["O", 0.1359, 0.4502, 0.6359], ["N", 0.1713, 0.9828, 0.869], ["O", 0.0609, 0.3614, 0.9283], ["O", 0.9729, 0.2163, 0.6783], ["O", 0.9998, 0.245, 0.5969], ["O", 0.897, 0.5146, 0.6497], ["Si", 0.0325, 0.2307, 0.7245], ["N", 0.458, 0.5001, 0.4953], ["O", 0.3117, 0.7041, 0.5017], ["O", 0.8761, 0.2693, 0.9618], ["Ti", 0.6882, 0.1665, 0.5336], ["N", 0.5326, 0.7892, 0.8676], ["O", 0.5505, 0.4412, 0.6935], ["O", 0.9752, 0.899, 0.489], ["Ti", 0.965, 0.8095, 0.5398], ["N", 0.2938, 0.0483, 0.7033], ["O", 0.4724, 0.0124, 0.5144], ["O", 0.4629, 0.0248, 0.8876], ["Ti", 0.5332, 0.9444, 0.5663], ["O", 0.6993, 0.6282, 0.8749], ["Ti", 0.1751, 0.4578, 0.6968], ["O", 0.2298, 0.4414, 0.8744], ["O", 0.6824, 0.0307, 0.8455], ["O", 0.7506, 0.8576, 0.7948], ["Ti", 0.3152, 0.0221, 0.8467], ["Si", 0.69, 0.464, 0.6778], ["N", 0.7088, 0.0075, 0.938], ["O", 0.4735, 0.618, 0.7374], ["Si", 0.4457, 0.16, 0.9055], ["N", 0.0269, 0.6884, 0.6348], ["Ti", 0.8566, 0.5491, 0.5272], ["Ti", 0.2554, 0.1686, 0.7453], ["N", 0.7904, 0.7038, 0.509], ["O", 0.8351, 0.506, 0.9592], ["Ti", 0.5921, 0.4327, 0.5813], ["Ti", 0.0028, 0.5254, 0.6095], ["Si", 0.529, 0.3377, 0.8391], ["N", 0.0973, 0.8667, 0.7395], ["O", 0.4128, 0.0516, 0.6023], ["O", 0.8327, 0.4599, 0.7959], ["O", 0.1809, 0.7375, 0.8868], ["O", 0.372, 0.8167, 0.7288], ["Ti", 0.3692, 0.5745, 0.5326], ["Ti", 0.279, 0.0703, 0.6418], ["Ti", 0.4872, 0.2071, 0.6065], ["Ti", 0.8795, 0.6815, 0.6604], ["N", 0.4417, 0.3866, 0.6058], ["O", 0.2179, 0.5258, 0.9514], ["Si", 0.4259, 0.7721, 0.8298], ["Ti", 0.1595, 0.7775, 0.6113], ["N", 0.5048, 0.6078, 0.5717], ["Ti", 0.4371, 0.3, 0.6868], ["Si", 0.9941, 0.1479, 0.6341], ["O", 0.9091, 0.4318, 0.5682], ["Si", 0.9836, 0.109, 0.8476], ["N", 0.6436, 0.1341, 0.4731], ["O", 0.3306, 0.8722, 0.8225], ["O", 0.8766, 0.9734, 0.7433], ["N", 0.9746, 0.8062, 0.8922], ["N", 0.285, 0.1405, 0.8065], ["Ti", 0.0927, 0.8389, 0.8507], ["Ti", 0.3804, 0.5159, 0.8624], ["Ti", 0.8682, 0.9187, 0.9131], ["O", 0.8063, 0.4048, 0.8785], ["Ti", 0.658, 0.6935, 0.5595], ["O", 0.5519, 0.4673, 0.8612], ["Ti", 0.6231, 0.9558, 0.8924], ["O", 0.248, 0.251, 0.5716], ["O", 0.8557, 0.89, 0.5703], ["N", 0.9782, 0.9863, 0.8149], ["O", 0.5221, 0.7961, 0.9498], ["Ti", 0.7216, 0.4898, 0.8409], ["N", 0.6185, 0.8096, 0.7153], ["O", 0.7445, 0.8414, 0.8814], ["N", 0.8865, 0.6866, 0.7317], ["O", 0.1328, 0.1021, 0.4684], ["O", 0.4787, 0.6426, 0.6572], ["N", 0.3234, 0.2319, 0.6479], ["O", 0.2456, 0.46, 0.5483], ["O", 0.0752, 0.3079, 0.5168], ["O", 0.6916, 0.6206, 0.7947], ["Ti", 0.6453, 0.766, 0.6551], ["Si", 0.4499, 0.5466, 0.6944], ["Ti", 0.2448, 0.8964, 0.7079], ["O", 0.5531, 0.2161, 0.6578], ["O", 0.7402, 0.6857, 0.6117], ["O", 0.6288, 0.6203, 0.9766], ["O", 0.3706, 0.3711, 0.9814], ["O", 0.1346, 0.5899, 0.7278], ["N", 0.0856, 0.1075, 0.7467], ["Si", 0.1399, 0.471, 0.9138], ["N", 0.5962, 0.2745, 0.5641], ["O", 0.7082, 0.6051, 0.6882], ["Si", 0.0158, 0.9832, 0.7603], ["O", 0.7882, 0.2971, 0.5018], ["N", 0.0996, 0.1353, 0.9731], ["Si", 0.2118, 0.327, 0.5304], ["O", 0.523, 0.7808, 0.7912], ["O", 0.3685, 0.64, 0.8284], ["Ti", 0.9359, 0.2782, 0.5458], ["O", 0.9161, 0.483, 0.4797], ["N", 0.6652, 0.0358, 0.577], ["O", 0.4024, 0.247, 0.7372], ["O", 0.6865, 0.4271, 0.6294], ["Si", 0.8186, 0.0236, 0.5825], ["O", 0.7295, 0.1431, 0.7675], ["N", 0.8518, 0.1305, 0.5466], ["O", 0.6462, 0.3421, 0.81], ["N", 0.8003, 0.8314, 0.6691], ["O", 0.1203, 0.6145, 0.4622], ["Ti", 0.5652, 0.6769, 0.9122], ["O", 0.8643, 0.1781, 0.8283]]}, "definitions": "The barrier for holes is the channel's valence edge less the insulator's, and that for electrons is the insulator's conduction edge less the channel's. By our own rule, the glass's valence edge passes over one filled level for every 20 anions, which in oxides usually puts it 0.2 to 0.7 eV under the highest, and with nitrogen can put it further. Its conduction edge passes over up to as many empty levels that are spread over fewer than ten atoms.", "run_times": ["r²SCAN and HSE06 on the channel's crystal in our DFT code (8 atoms): 44 s on 16 vCPUs (Intel Xeon).", "melt, quench and vibrations of the glass with PET-MAD, 6 runs (110 atoms): 1,357 to 1,511 s each on 4 vCPUs (Intel Xeon).", "r²SCAN relaxation of the glass in our DFT code, 6 runs (110 atoms): 198 to 431 s each on 16 vCPUs (AMD EPYC, Intel Xeon).", "levels of the glass in our DFT code, once with HSE06 and twice with dielectric-dependent PBE0, 6 runs (110 atoms): 346 to 658 s each on 16 vCPUs (AMD EPYC, Intel Xeon).", "melt and quench of the insulator on the channel with PET-MAD, 10 runs (239 atoms): 668 to 1,342 s each on 16 vCPUs (AMD EPYC, Intel Xeon).", "r²SCAN relaxation of the stack in our DFT code, 10 runs (239 atoms): 258 to 755 s each on 16 vCPUs (AMD EPYC, Intel Xeon)."]}